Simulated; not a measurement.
{"formula": "Y4ZnInAl2", "space_group": "R-3m", "property": "orbital make-up of the electronic states", "method": {"name": "r²SCAN, with Löwdin's projections of the states", "program": "our DFT code", "known_error": "In our tests on 61 crystals, our DFT code and VASP agreed within 0.05 eV on a centre and 1 point on a share nine times in ten, but another choice of orbitals often changes a share by 10 to 60% of itself, and typically moves a centre by 0.1 eV, or by 0.3 for an early metal's d and 0.7 for a metal's p."}, "notes": ["Our DFT code projects the states on free atoms' orbitals, made orthogonal by Löwdin's method, and our own script averages over energy, so counts and shares are approximate.", "A shell's centre is the mean energy of the middle 80% of its filled states, over all its element's atoms, and its marks are the means around their 10% and 90% points. Its count includes its share of the bonds, so a formally empty shell has one too.", "In our tests against measurement (in arXiv:1505.05245 and arXiv:2007.11150), r²SCAN put the d states of Zn and Cd 1.6 to 3.2 eV too high.", "Energies are from the Fermi level, and states are counted down to −17 eV. A shell may have gaps between its marks, so its centre is a mean and needn't be a level. Weight in a distant band can pull a mark far out, and the centre too.", "Densities of states are of both spins, and are converged to about 5%, except beside narrow peaks and in dips. Those at the Fermi level are averaged over about 0.1 eV, so beside a steep edge they take in its tail.", "The rest of the states lies in shells that aren't named, such as most elements' outer s, or in no orbital, as between the atoms. Most metals' empty p shells aren't projected on, so their neighbours' counts and shares take in part of that weight.", "The d shell of Y is wide enough to take in part of the neighbours' states, so its weight in the filled states and at the Fermi level can be too high.", "These states are calculated without spin–orbit coupling, which would split In 5p."], "values": {"filled_shells": {"Y 4d": {"electrons_per_atom": 2.3, "centre_eV": -1.93, "lower_mark_eV": -5.1, "upper_mark_eV": -0.3}, "Zn 3d": {"electrons_per_atom": 9.9, "centre_eV": -7.28, "lower_mark_eV": -7.3, "upper_mark_eV": -7.2}, "In 5s": {"electrons_per_atom": 1.1, "centre_eV": -6.01, "lower_mark_eV": -7.3, "upper_mark_eV": -3.4}, "In 5p": {"electrons_per_atom": 2.2, "centre_eV": -2.31, "lower_mark_eV": -5.3, "upper_mark_eV": -0.6}, "Al 3p": {"electrons_per_atom": 2.3, "centre_eV": -1.99, "lower_mark_eV": -4.7, "upper_mark_eV": -0.8}}, "states_at_the_fermi_level_per_eV_per_atom": 0.4, "mean_states_per_eV_per_atom_in_ranges_from_the_fermi_level": {"−1.5 to 0 eV": 0.59, "−0.3 to 0 eV": 0.46, "0 to 0.3 eV": 0.41, "0 to 1.5 eV": 0.83}, "shares_at_the_fermi_level_percent": {"Y 4d": 73, "In 5p": 7, "Al 3p": 7, "In 5s": 1, "the rest": 11}, "states_at_the_fermi_level_per_eV_per_atom_of_its_element": {"Y 4d": 0.58, "Zn 3d": 0.008, "In 5s": 0.029, "In 5p": 0.23, "Al 3p": 0.11}}, "structure": {"cell": {"a": 5.143, "c": 25.197}, "sites": [["Y", "6c", 0, 0, 0.1211], ["Y", "6c", 0, 0, 0.3715], ["Zn", "3a", 0, 0, 0], ["In", "3b", 0, 0, 0.5], ["Al", "6c", 0, 0, 0.2496]], "relaxed_in": "r²SCAN", "starting_structure": "a calculated one from the Alexandria database"}, "ground_state": {"method": "r²SCAN", "program": "our DFT code", "energy_above_hull_meV_per_atom": 39, "magnetic_order": "none"}, "notes_on_the_results": {"notes": ["Within 1.5 eV of the Fermi level the density of states, per eV and atom and averaged over about 0.1 eV, is highest (1.53) at +1.10 eV. Within 1.5 eV of the Fermi level it is lowest (0.37) at +0.35 eV."]}, "run_times": {"this_property": ["Our DFT code, r²SCAN single point with density of states (8 atoms, 8×8×8 k-mesh, 15×15×15 k-mesh for the density of states): 21 s on 16 vCPUs (AMD EPYC)."]}}